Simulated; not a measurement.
{"formula": "Cs2CdSn3Se8", "space_group": "P2_12_12_1", "property": "point defect", "of": {"defect": "N on Se's site", "site": ["Se", "4a", 0.0151, 0.107, 0.7376]}, "method": {"name": "HSE06 supercell at one k-point, with the atoms held where r²SCAN+rVV10 left them after a search in PBEsol, and corrected for its size", "program": "VASP 6.6.1, with our DFT code for the band gap and the permittivities, and pydefect 0.10.1 for the correction", "known_error": "Only two deep acceptors' levels were checked, which were 0.06 and 0.13 eV deeper than measured; it binds localised holes less deeply than our study in r²SCAN, by up to 2 eV in the widest gaps."}, "notes": ["Only the nearest neighbours are listed, so longer bonds may be left out.", "The remaining notes are on the crystal's structure and ground state.", "The gap in r²SCAN+rVV10 is typically 20 to 30% too narrow, by our tests."], "values": {"host_band_gap_eV": 2.02, "stable_charges": [0, -1], "further_charges_may_be_stable": true, "transition_levels": [{"charges": "0/-1", "above_valence_band_eV": 0.96, "below_conduction_band_eV": 1.06}]}, "structure": {"cell": {"a": 7.962, "b": 12.67, "c": 18.559}, "sites": [["Cs", "4a", 0.2442, 0.1844, 0.1565], ["Cs", "4a", 0.249, 0.8787, 0.0499], ["Cd", "4a", 0.0169, 0.9978, 0.3461], ["Sn", "4a", 0.0077, 0.479, 0.6535], ["Sn", "4a", 0.2341, 0.4258, 0.9847], ["Sn", "4a", 0.2393, 0.4433, 0.3231], ["Se", "4a", 0.0088, 0.1163, 0.9499], ["Se", "4a", 0.0151, 0.107, 0.7376], ["Se", "4a", 0.0253, 0.8751, 0.2298], ["Se", "4a", 0.0337, 0.8682, 0.4587], ["Se", "4a", 0.2358, 0.6323, 0.1588], ["Se", "4a", 0.2352, 0.6239, 0.9542], ["Se", "4a", 0.2411, 0.8596, 0.8506], ["Se", "4a", 0.2411, 0.6418, 0.3546]], "relaxed_in": "r²SCAN+rVV10", "starting_structure": "a measured one from the Crystallography Open Database"}, "ground_state": {"method": "r²SCAN+rVV10", "program": "our DFT code", "energy_above_hull_meV_per_atom": 0, "magnetic_order": "none"}, "notes_on_the_results": {"notes": ["Charges from +1 to −1 were calculated, in a supercell of 112 atoms whose images lie 15.0 Å apart. There, at one mean-value k-point, away from Γ, VASP relaxed 13 defect structures with PBEsol, and then, with r²SCAN+rVV10, the best at each charge that the defect held. A relaxation stops, often at its first step in the second functional, once it is predicted to gain under 4 meV more in the first or 8 meV in the second, and that gain is counted. One that runs out of steps may have up to 50 meV left. The size correction (after Kumagai and Oba) uses a static permittivity taken as 7.8 to 11.7 by axis. In our DFT code's perturbation theory with r²SCAN a polar vibration is too near zero in frequency to fix the permittivity, and that vibration is taken as real and very soft. Of three sites it is on the one that is lowest at a charge of −1, by 0.76 and 0.89 eV in PBEsol. Its other charges were started only there, and on another site its levels may differ. Of the eight sites that Se has, only three were calculated.", "VASP then ran HSE06 on three of the defect's structures and on the perfect cell, with the atoms held. Those are the states that were stable in r²SCAN or might become so, and the hybrid hasn't tested any other charge. The valence-band top is the perfect cell's highest level, moved by r²SCAN's step from its k-point to the true top, and the gap of 2.0 eV is HSE06's by our DFT code. These values leave out spin–orbit coupling, which narrows the ground state's gap by 0.08 eV.", "As the Fermi level rises through the gap, the defect's charge goes from 0 to −1. (0/−1) lies 0.96 eV above the valence-band top and 1.06 eV below the conduction-band bottom. No positive state was found to be stable in the gap (but no starting structure put a second hole into the first one's distortion).", "Counting from the valence-band top, the study from r²SCAN+rVV10's energies, in the same gap, has (0/−1) at 1.02 eV. That study's energy at a charge of 0 isn't plain r²SCAN's, whose self-interaction tends to spread a carrier. The trapped hole's energy is taken from its orbital, as calculated in the same structure without that carrier.", "At a charge of −1, it has 2 Sn at 2.00 Å, where Se had 2 Sn at 2.55 to 2.60 Å, and lies 0.7 Å off the site. At a charge of 0, with one unpaired electron and 82% of the atoms' spin on one N, it has 2 Sn at 2.05 to 2.08 Å, where Se had 2 Sn at 2.55 to 2.60 Å, and lies 0.8 Å off the site.", "With self-interaction taken out, the study in r²SCAN traps a hole 1.02 eV from the valence-band top, at a charge of 0. Methods can differ by half an eV or more on such a carrier, even on one structure."]}, "run_times": {"this_property": ["Our DFT code, r²SCAN single point, 2 runs (56 atoms): 22 s (6 k-points) and 2.6 min (24 k-points) on 16 vCPUs.", "Our DFT code, r²SCAN single point with band energies, 3 runs (56 atoms, 6 k-points): from 2.4 min (bands at 27 k-points) to 6.4 min (bands at 14 k-points) on 16 vCPUs (Intel Xeon), summing to 13 min.", "Our DFT code, HSE06 single point with band energies (56 atoms, 4 k-points, bands at 1 k-point): 24 min on 32 vCPUs (Intel Xeon).", "Our DFT code, r²SCAN single point with band energies (56 atoms, 18 k-points, bands at 4 k-points): 55 s on 16 vCPUs (AMD EPYC).", "Our DFT code, r²SCAN DFPT Γ-point phonons, permittivity and Born charges with their ground state (56 atoms, 12 k-points, 24-point k-mesh for the density and further k-points of its own for the field's response): 31 min on 16 vCPUs (AMD EPYC).", "pydefect, finite-size charge corrections, 20 runs: 2 to 4 s each on 4 vCPUs, summing to 52 s.", "Its runs, timed or not, include those on the perfect crystal, and the semilocal search for the defect's structures."]}}